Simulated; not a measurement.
{"formula": "YCo2As2", "space_group": "I4/mmm", "property": "orbital make-up of the electronic states", "method": {"name": "r²SCAN, with Löwdin's projections of the states", "program": "our DFT code", "known_error": "In our tests on 61 crystals, our DFT code and VASP agreed within 0.05 eV on a centre and 1 point on a share nine times in ten, but another choice of orbitals often changes a share by 10 to 60% of itself, and typically moves a centre by 0.1 eV, or by 0.3 for an early metal's d and 0.7 for a metal's p."}, "notes": ["Our DFT code projects the states on free atoms' orbitals, made orthogonal by Löwdin's method, and our own script averages over energy, so counts and shares are approximate.", "A shell's centre is the mean energy of the middle 80% of its filled states, over all its element's atoms, and its marks are the means around their 10% and 90% points. Its count includes its share of the bonds, so a formally empty shell has one too.", "Energies are from the Fermi level, and states are counted down to −12 eV, or −17 for Y 4d, As 4s and As 4p. A shell may have gaps between its marks, so its centre is a mean and needn't be a level. Weight in a distant band can pull a mark far out, and the centre too.", "Densities of states are of both spins, and are converged to about 5%, except beside narrow peaks and in dips. Those at the Fermi level are averaged over about 0.1 eV, so beside a steep edge they take in its tail.", "The rest of the states lies in shells that aren't named, such as most elements' outer s, or in no orbital, as between the atoms. Most metals' empty p shells aren't projected on, so their neighbours' counts and shares take in part of that weight.", "The d shell of Y is wide enough to take in part of the neighbours' states, so its weight in the filled states and at the Fermi level can be too high.", "The remaining notes are on the crystal's structure and ground state.", "r²SCAN puts the magnetic metals Cr, Fe and Co too low in energy beside many of their compounds, so one that has been made can seem unstable, most of all where that element is among its competing phases.", "r²SCAN can give a metal moments that are too large, or that the real one lacks, and can choose the wrong order."], "values": {"filled_shells": {"Y 4d": {"electrons_per_atom": 2.2, "centre_eV": null, "lower_mark_eV": null, "upper_mark_eV": -0.6}, "Co 3d": {"electrons_per_atom": 8.0, "centre_eV": -2.1, "lower_mark_eV": -4.4, "upper_mark_eV": -0.8}, "As 4s": {"electrons_per_atom": 1.5, "centre_eV": -12.59, "lower_mark_eV": -13.9, "upper_mark_eV": -8.4}, "As 4p": {"electrons_per_atom": 3.7, "centre_eV": -4.96, "lower_mark_eV": -6.9, "upper_mark_eV": -2.5}}, "states_at_the_fermi_level_per_eV_per_atom": 0.33, "mean_states_per_eV_per_atom_in_ranges_from_the_fermi_level": {"−1.5 to 0 eV": 0.96, "−0.3 to 0 eV": 0.38, "0 to 0.3 eV": 0.29, "0 to 1.5 eV": 0.52}, "shares_at_the_fermi_level_percent": {"Co 3d": 54, "Y 4d": 19, "As 4p": 17, "As 4s": 2, "the rest": 8}, "states_at_the_fermi_level_per_eV_per_atom_of_its_element": {"Y 4d": 0.31, "Co 3d": 0.44, "As 4s": 0.018, "As 4p": 0.14}}, "structure": {"cell": {"a": 3.988, "c": 9.867}, "sites": [["Y", "2a", 0, 0, 0], ["Co", "4d", 0, 0.5, 0.25], ["As", "4e", 0, 0, 0.368]], "relaxed_in": "r²SCAN", "starting_structure": "a calculated one from the Open Quantum Materials Database"}, "ground_state": {"method": "r²SCAN", "program": "our DFT code", "energy_above_hull_meV_per_atom": 102, "magnetic_order": "ferromagnetic"}, "notes_on_the_results": {"notes": ["Part of Y 4d lies far down, among the s bands, which pull its lower mark down to −10.0 eV, and can pull its centre too, which comes out at −3.22 eV, so neither is given as a value.", "Within 1.5 eV of the Fermi level the density of states, per eV and atom and averaged over about 0.1 eV, is highest (1.69) at −1.45 eV. It stays above half of that from −2.23 to −0.73 eV, which reaches beyond those 1.5 eV. Within 1.5 eV of the Fermi level it is lowest (0.28) at +0.25 eV."]}, "run_times": {"this_property": ["Our DFT code, r²SCAN single point with density of states (5 atoms, 10×10×10 k-mesh, 18×18×18 k-mesh for the density of states, spin-polarised): 26 s on 16 vCPUs (AMD EPYC)."]}}